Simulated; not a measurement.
{"formula": "SrVSbO6", "space_group": "P-31c", "property": "band gap under pressure", "method": {"name": "r²SCAN, from cells of slightly less and more volume with the shape and atoms relaxed, at 0 K", "program": "dft", "known_error": "In our tests of r²SCAN on nine mostly stiff crystals without moments, the gap's dE/d ln V was on average 1.0 eV from the measured one and its dE/dP 7 meV per GPa, though a soft crystal's error per GPa can be many times that."}, "notes": ["The slopes leave out spin–orbit coupling, which can change them.", "The remaining notes are on the crystal's structure and ground state.", "In our tests on thirteen oxides of pentavalent V, the gap in r²SCAN was from 13% narrower than the measured one to 30% wider, and more often wider."], "caution": "Some of these results are doubtful; see the notes after them.", "values": {"gap_slope_with_pressure_meV_per_GPa": 8.6, "gap_slope_with_log_volume_eV": -0.79, "least_direct_gap_slope_with_log_volume_eV": -0.94, "hydrostatic_bulk_modulus_GPa": 92.9}, "structure": {"cell": {"a": 5.16, "c": 10.686}, "sites": [["Sr", "2b", 0, 0, 0], ["V", "2c", "1/3", "2/3", 0.25], ["Sb", "2d", "2/3", "1/3", 0.25], ["O", "12i", 0.0142, 0.393, 0.149]], "relaxed_in": "r²SCAN", "starting_structure": "a calculated one from the Alexandria database"}, "ground_state": {"method": "r²SCAN", "program": "dft", "energy_above_hull_meV_per_atom": 82, "band_gap_eV": 2.11, "band_gap_with_spin_orbit_eV": 2.11, "magnetic_order": "none"}, "notes_on_the_results": {"notes": ["With 2% less and more volume (steps of 0.02 in ln V), and the shape and atoms relaxed, the pressure changes by +1.93 and −1.79 GPa, which is a bulk modulus of 92.9 GPa. Each 1% of volume changes a by 0.16% and c by 0.68%.", "The r²SCAN gap changes by +16 meV when squeezed and by −16 meV when stretched, so dE/d ln V is −0.79 eV and dE/dP is 8.6 meV per GPa.", "The least direct gap changes by +19 meV when squeezed and by −19 meV when stretched, so its dE/d ln V is −0.94 eV and its dE/dP is 10.2 meV per GPa.", "A slope of under 1 eV in the volume is within the method's error, so even its sign is unsure."]}, "run_times": {"this_property": ["r²SCAN relaxation in a fixed cell, 5 runs (18 atoms, 196 k-points): from 10 s (1 step) to 14 s (4 steps) on 16 vCPUs, summing to 59 s.", "r²SCAN single point with band energies, 3 runs (18 atoms, 48 k-points): from 16 s (bands at 30 k-points) to 18 s (bands at 32 k-points) on 4 vCPUs (AMD EPYC), summing to 50 s.", "Together these used 19 vCPU-minutes."]}}